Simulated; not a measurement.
{"formula": "La5Sn3Br", "space_group": "P6_3/mcm", "property": "magnetic ground state among collinear orders", "method": {"name": "r²SCAN", "program": "dft", "known_error": "On metals with no moment on V to Ni or in an f shell in our tests, it told rightly whether a magnet has a net moment or is an antiferromagnet in 4 of 7, gave moments to 7 of 18 that have no magnetic order, and made weak magnets' moments several times too large. Its competing phases and elements may have used one too. Put on one zero, their energies agreed within 0.13 meV per atom in nine of ten, but about one magnetic run in fifty ended in another state."}, "notes": ["The moments are spins alone, and a site's is that within a sphere whose radius is about 0.4 of its atom's shortest bond.", "A label such as La1 counts that element's sites, in the structure's order.", "The values with spin–orbit coupling rest on a further run, with no atom moved and the spins started along c. All the others leave it out.", "The polarisation is averaged over about 0.1 eV.", "r²SCAN can give a metal moments that are too large, or that the real one lacks, and can choose the wrong order."], "caution": "Some of these results are doubtful; see the notes after them.", "values": {"magnetic_order": "ferromagnetic", "kind_of_order_is_decided_in_this_method": true, "net_moment_μB_per_formula_unit": 1.99, "magnetisation_T": 0.081, "site_moments_μB": {"La1": 0.32, "La2": 0.13, "Sn": -0.07}, "spin_polarisation_at_fermi_level_percent": 90, "with_spin_orbit": {"sizes_of_spin_moments_μB": {"La": {"from": 0.13, "to": 0.32}}, "net_spin_moment_μB_per_formula_unit": 1.98}, "without_it_on_the_same_k_points": {"sizes_of_spin_moments_μB": {"La": {"from": 0.13, "to": 0.32}}, "net_spin_moment_μB_per_formula_unit": 1.97}, "list_of_orders": [{"order": "parallel spins", "energy_meV_per_magnetic_atom": 0}, {"order": "spins opposed in half of the La1–La1 pairs at 3.52 Å and none at 5.61 Å", "energy_meV_per_magnetic_atom": 33}, {"order": "spins opposed in none of the La1–La1 pairs at 3.52 Å and 1/3 at 5.61 Å", "energy_meV_per_magnetic_atom": 34}, {"order": "spins opposed in half of the La1–La1 pairs at 3.52 Å and 1/3 at 5.61 Å (0.2 μB on La)", "energy_meV_per_magnetic_atom": 49}, {"order": "spins opposed in all of the La1–La1 pairs at 3.52 Å and none at 5.61 Å (0.2 μB on La)", "energy_meV_per_magnetic_atom": 50}]}, "structure": {"cell": {"a": 9.71, "c": 7.042}, "sites": [["La", "4d", "1/3", "2/3", 0], ["La", "6g", 0.2698, 0, 0.25], ["Sn", "6g", 0.6138, 0, 0.25], ["Br", "2b", 0, 0, 0]], "relaxed_in": "r²SCAN", "starting_structure": "a measured one from the Crystallography Open Database"}, "ground_state": {"method": "r²SCAN", "program": "dft", "energy_above_hull_meV_per_atom": 0}, "notes_on_the_results": {"notes": ["By their coarse meshes of k-points, the list's energies can be several meV off.", "This is the lowest state found from 13 collinear starts. The list's distances and energies, per magnetic atom, are from rougher runs with fewer k-points, on the structure relaxed from parallel spins. With the two compared states relaxed and with the full k-points, the best other state lies 33 meV per magnetic atom higher. The list leaves out further states, from +49 up. The atoms that count as magnetic here are 2/5 of the La."]}}